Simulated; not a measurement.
{"formula": "Sn3TeSe8", "space_group": "R-3m", "property": "point defect", "of": {"defect": "F on Se's site", "site": ["Se", "18h", 0.1618, 0.8382, 0.0815]}, "method": {"name": "HSE06 supercell at one k-point, with the atoms held where r²SCAN+rVV10 left them after a search in PBEsol, and corrected for its size", "program": "VASP 6.6.1, with our DFT code for the band gap and the permittivities, and pydefect 0.10.1 for the correction", "known_error": "Twenty donors' levels were 0.13 eV from measured ones on average, but the eight deeper than 0.1 eV were 0.3 off and the worst 1.2; those tests had no host whose gap r²SCAN closes."}, "notes": ["A shallow level's depth isn't the hybrid's own, since the model takes its mass and permittivity from the study in r²SCAN."], "caution": "Some of these results are doubtful; see the notes after them.", "values": {"host_band_gap_eV": 0.3, "stable_charges": [1, 0], "transition_levels": [{"charges": "+1/0", "above_valence_band_eV": 0.29, "below_conduction_band_eV": 0.01, "kind": "shallow donor"}]}, "structure": {"cell": {"a": 7.705, "c": 18.905}, "sites": [["Sn", "9d", 0.5, 0, 0.5], ["Te", "3b", 0, 0, 0.5], ["Se", "6c", 0, 0, 0.2492], ["Se", "18h", 0.1618, 0.8382, 0.0815]], "relaxed_in": "r²SCAN+rVV10", "starting_structure": "a calculated one from the Alexandria database"}, "ground_state": {"method": "r²SCAN+rVV10", "program": "our DFT code", "energy_above_hull_meV_per_atom": 14, "magnetic_order": "none"}, "notes_on_the_results": {"notes": ["Charges from +1 to −1 were calculated, in a supercell of 48 atoms whose images lie 10.9 Å apart. There, at one mean-value k-point, away from Γ, VASP relaxed twelve defect structures with PBEsol, and then, with r²SCAN+rVV10, the best at each charge that the defect held. A relaxation stops, often at its first step in the second functional, once it is predicted to gain under 4 meV more in the first or 8 meV in the second, and that gain is counted. One that runs out of steps may have up to 50 meV left. The size correction (after Kumagai and Oba) uses a static permittivity of 7 to 35 by axis, from our DFT code's perturbation theory with r²SCAN. That functional gives this crystal next to no gap, so the permittivity is a rough one, from a coarse k-mesh that avoids the points of high symmetry. Of three sites it is on the one that is lowest at a charge of +1, by 0.04 and 0.08 eV in PBEsol. Its other charges were started only there, and on another site its levels may differ.", "VASP then ran HSE06 on two of the defect's structures and on the perfect cell, with the atoms held. Those are the states that were stable in r²SCAN or might become so, and the hybrid hasn't tested any other charge. The valence-band top is the perfect cell's highest level, moved by r²SCAN's step from its k-point to the true top, and the gap of 0.3 eV is HSE06's by our DFT code. Spin–orbit coupling is left out, and may narrow that gap by up to a few tenths of an eV.", "As the Fermi level rises through the gap, the defect's charge goes from +1 to 0. (+1/0) is shallow: no deeper state of its electron was found, and a hydrogen-like model with a calculated band mass of 0.37 free-electron masses binds it by roughly 0.012 eV. No negative state was found to be stable in the gap.", "Counting from the valence-band top, the study from r²SCAN+rVV10's energies, in the same gap, has (+1/0) shallow, about 0.012 eV from the conduction-band bottom by a hydrogen-like model.", "At a charge of +1, it has 2 Sn at 2.25 to 2.30 Å and 1 Te at 2.79 Å, where Se had 2 Sn at 2.72 Å and 1 Te at 2.80 Å, and lies 0.9 Å off the site.", "In HSE06 some of the charge is in a band at a charge of 0, so that state is left out.", "At a charge of −1 the extra electrons spread widely from each of the search's usual starting structures that settled in PBEsol, whose conduction band lies too low. So four distorted starting structures were relaxed again at a k-point where that band lies 0.50 eV higher. None gave a settled structure with those electrons localised in the gap. A DX centre isn't ruled out.", "These further numbers aren't settled. A state at a charge of 0 isn't counted, since some of the charge is in a band. If it is counted, then by HSE06's own states, at +1 and 0, (+1/0) lies 0.53 eV inside the conduction band. The energy of so spread an electron depends on the cell. At its one k-point, the perfect crystal's lowest empty level lies 0.66 eV above the conduction-band bottom, and the electron gains up to 0.10 eV by exchange with itself.", "With so narrow a gap in r²SCAN the bands are far from parabolic, so the band mass is rough, and so is a shallow level's depth. Only the nearest neighbours are listed, so longer bonds may be left out.", "In r²SCAN+rVV10 the crystal's bands meet or nearly do, so its step to the valence-band top is rough.", "The remaining notes are on the crystal's structure and ground state.", "The crystal's relaxation began in space group C2/m with 12 atoms in the primitive cell, and ended within 0.03 Å of the higher symmetry of space group R-3m.", "The ground state's bands, in r²SCAN+rVV10, touch or overlap only slightly, and that functional can close a real gap."]}, "run_times": {"this_property": ["Our DFT code, r²SCAN single point, 2 runs (12 atoms): 13 s (3×3×3 k-mesh) and 33 s (5×5×5 k-mesh) on 4 vCPUs (Intel Xeon).", "Our DFT code, r²SCAN single point (12 atoms, 300 k-points): 24 s on 16 vCPUs (Intel Xeon).", "Our DFT code, r²SCAN single point with band energies, 3 runs (12 atoms, 5×5×5 k-mesh): from 11 s (bands at 30 k-points) to 26 s (bands at 240 k-points) on 16 vCPUs (Intel Xeon), summing to 50 s.", "Our DFT code, r²SCAN single point with band energies (12 atoms, 4×4×4 k-mesh, bands at 4 k-points): 20 s on 4 vCPUs (Intel Xeon).", "Our DFT code, HSE06 single point with band energies (12 atoms, 48 k-points, bands at 2 k-points): 3.5 min on 16 vCPUs (Intel Xeon).", "Our DFT code, r²SCAN DFPT permittivity and Born charges with their ground state (12 atoms, 3×3×3 k-mesh): 4.4 min on 16 vCPUs (Intel Xeon).", "Our DFT code, r²SCAN DFPT Γ-point phonons with their ground state (12 atoms, 3×3×3 k-mesh): 14 min on 16 vCPUs (Intel Xeon).", "pydefect, finite-size charge corrections, 12 runs: 2 to 4 s each on 4 vCPUs, summing to 34 s.", "Its runs, timed or not, include those on the perfect crystal, and the semilocal search for the defect's structures."]}}